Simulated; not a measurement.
{"formula": "Tb5NiPb3", "space_group": "P6_3/mcm", "property": "plasma frequency and Fermi velocity", "method": {"name": "r²SCAN", "program": "Our DFT code and BoltzTraP2 26.3.1", "known_error": "In our tests on 28 metals, its plasma frequencies missed the measured ones by 13% in the median and were mostly too high, most of all in the magnets Fe and FeSn, at 1.7 and 2.6 times the measured."}, "notes": ["BoltzTraP2 interpolated the bands from 616 irreducible k-points. The sums over the Fermi surface are at 300 K, without spin–orbit coupling. The plasma frequency is Drude's, unscreened. All electrons are taken to have one mean free path λ, which isn't calculated. Correlations that make electrons heavier are left out.", "The remaining notes are on the crystal's structure and ground state.", "Tb is calculated as trivalent, with its 4f electrons held in the core, so their moment and levels are left out. Its PAW file is pslibrary's, regenerated with an added f projector that was set by agreement with VASP.", "The ground state's values with spin–orbit coupling are our DFT code's without it, plus the changes that VASP finds in r²SCAN, since our DFT code can't add it with our PAW files that hold 4f electrons in the core."], "structure": {"cell": {"a": 9.138, "c": 6.748}, "sites": [["Tb", "4d", "1/3", "2/3", 0], ["Tb", "6g", 0.2372, 0, 0.25], ["Ni", "2b", 0, 0, 0], ["Pb", "6g", 0.6, 0, 0.25]], "relaxed_in": "r²SCAN", "starting_structure": "a calculated one from the Materials Project"}, "values": {"plasma_frequency_eV": 2.13, "rms_fermi_velocity_1e5_m_per_s": 2.3, "resistivity_times_mean_free_path_1e-16_ohm_m2": 28.0, "lowest_plasma_frequency_eV": 1.66, "highest_plasma_frequency_eV": 2.85, "resistivity_times_mean_free_path_along_best_axis_1e-16_ohm_m2": 18.0, "resistivity_times_mean_free_path_along_worst_axis_1e-16_ohm_m2": 38.8}, "ground_state": {"method": "r²SCAN", "program": "our DFT code", "energy_above_hull_meV_per_atom": 18, "magnetic_order_without_4f_moments": "none"}, "notes_on_the_results": {"notes": ["The plasma frequency is 1.66 eV in the ab plane and 2.85 along c, with a root mean square of 2.13. On their own k-mesh, these sums have 0.89 states per eV and atom at the Fermi level.", "The resistivity times λ is 38.8 × 10⁻¹⁶ Ω m² in the ab plane and 18.0 along c, with a harmonic mean of 28.0."]}, "run_times": {"this_property": ["Our DFT code, r²SCAN single point with band energies, 9 runs (18 atoms, 150 k-points): from 12 s (bands at 20 k-points) to 72 s (bands at 320 k-points) on 16 vCPUs (AMD EPYC), summing to 6.7 min.", "BoltzTraP2, band interpolation and Boltzmann transport, 5 runs (18 atoms): from 3 s (11 bands, 20 irreducible k-points) to 8 s (12 bands, 616 irreducible k-points) on 4 vCPUs (AMD EPYC), summing to 20 s.", "Together these used 1.8 vCPU-hours."]}}